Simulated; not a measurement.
{"title": "The residual resistivity of Al (fcc) with Ta on sites of Al, 2.9 for each 100 of all its sites", "composition, at.%": {"Al": 97.1, "Ta": 2.9}, "the perfect crystal": "Al (fcc), Fm-3m (225)", "series": ["The residual resistivity of Al (fcc) with Ta on sites of Al", "The residual resistivity of Al (fcc) with defects, about 3 for each 100 of all the crystal's sites", "The residual resistivity of metals with Ta on sites of the host, about 3 for each 100 of all the crystal's sites"], "method": "The Kubo–Greenwood formula, summed by our own script on the levels and velocities of plane-wave PAW DFT in VASP 6.6.1, in r²SCAN, PBEsol and LDA, all on structures that PBEsol relaxed at 400 eV on 2×2×2 k-points. Each method has one self-consistent run on each cell, on 8 other inequivalent k-points, at 400 eV, with a Gaussian smearing of 0.1 eV and the PBE PAW datasets Al and Ta. The runs have no spin, and no moments were tried. A periodic cell conducts perfectly by itself, so each one's conductivity, as a mean over directions, was summed with an added scattering rate η of 0.1 to 0.5 eV (a Lorentzian's half width), and fitted to 1/(ρ + aη) + cη. The result is the cells' mean ρ, and the extrapolation is our own. The atoms are at rest, so it leaves out phonons, as well as grain boundaries, surfaces, spin–orbit coupling and localisation beyond the cell.", "structures found by": "Three supercells of different shapes each had 208 Al sites. In each, 6 random Al atoms were replaced by Ta. Each cell was shaken and relaxed on the learned potential PET-MAD, and PBEsol then relaxed its atoms and its cell. The disorder is frozen in, and wasn't annealed. We didn't calculate whether the crystal would hold so much, or would hold it in this form, so a real film may instead have other defects, clusters or a second phase.", "our tests": "We compared about 680 of our results with about 3 defects for each 100 sites, in PBEsol, with the dilute limit by another method and program, which they needn't match exactly. In hosts with ample carriers, about 530 defects with no spin gave a median of 0.99 times that limit, with four fifths between 0.78 and 1.22 times, and all between 0.3 and 2.5. Another 70 weak scatterers, whose limit is under 5 µΩ·cm, gave 0.8 to 2.3 times, and 34 that were run with spin 0.2 to 1.9. In semimetals and other hosts with few carriers, 46 gave 0.1 to 3.3 times. That leaves out the cases that we call unresolved and ten whose guests lay in another place, and no larger amount was compared. The functionals share these errors, so their spread is no bound on them.", "lab check": "This method narrowly passed its lab check on crystals. r²SCAN (or PBEsol, for three with moments) was off by a factor of 1.32 on average, where our limit for passing is 1.35, against the measured residual resistivities of 21 crystals with 2 to 26% of vacancies or solutes. It gave 0.6 to 1.3 times the measured value, but 3.5 times for one nitride whose perfect crystal is unstable. It put in the right order all ten pairs that differ only in amount, and whose measured values differ by over 20%. None had interstitials or exchanged atoms, and none was of NiAl, TiN, Ru, Mo, Rh or Ir.", "results": {"r²SCAN": {"the residual resistivity, in µΩ·cm": 17.6, "the same from each cell alone, µΩ·cm": [18.1, 16.6, 18.0], "the same from η of 0.2 to 0.6 eV, µΩ·cm": 18.6, "the same for the perfect crystal, which should give zero, µΩ·cm": 0.0, "states at the Fermi level, per eV and atom": 0.38, "the perfect crystal's states there": 0.41}, "PBEsol": {"the residual resistivity, in µΩ·cm": 17.0, "the same from each cell alone, µΩ·cm": [17.8, 15.9, 17.4], "the same from η of 0.2 to 0.6 eV, µΩ·cm": 18.0, "the same for the perfect crystal, which should give zero, µΩ·cm": 0.1, "states at the Fermi level, per eV and atom": 0.41, "the perfect crystal's states there": 0.43}, "LDA": {"the residual resistivity, in µΩ·cm": 16.9, "the same from each cell alone, µΩ·cm": [17.6, 15.8, 17.3], "the same from η of 0.2 to 0.6 eV, µΩ·cm": 17.8, "the same for the perfect crystal, which should give zero, µΩ·cm": 0.1, "states at the Fermi level, per eV and atom": 0.41, "the perfect crystal's states there": 0.42}}, "the methods' range, as % of their mean": 4, "the resistivity over the number of defects for each 100 of all the sites, µΩ·cm": {"r²SCAN": 6.1, "PBEsol": 5.9, "LDA": 5.9}, "each element's rough share of the states at the Fermi level within the atoms' spheres, in r²SCAN, %": {"Al": 75, "Ta": 25}, "the relaxed cells, in PBEsol": {"density, g/cm³": 3.23, "the perfect crystal's density, g/cm³": 2.76, "swelling over the perfect crystal with as many sites, % by volume (unsure by 0.5 points or more)": -0.2, "the largest principal strain of any cell against the perfect crystal, at equal volumes, % (unsure by up to 2 points)": 0.5, "rms move of the atoms from their sites, Å": 0.04, "shortest and typical distance from an atom of the first element to the nearest of the second, Å": {"Ta–Ta": [2.78, 4.41], "Ta–Al": [2.78, 2.79], "Al–Al": [2.71, 2.81]}}, "the first cell": {"vectors, Å": [[4.042, -10.024, 10.019], [4.014, -8.031, -12.023], [14.089, 6.012, 0.021]], "atoms, Å": [["Al", 18.01, -4.01, -10.02], ["Al", 18.1, -6.0, -8.05], ["Al", 18.11, -8.0, -6.02], ["Al", 16.09, -12.01, -3.99], ["Al", 18.1, -10.02, -4.01], ["Al", 20.13, -8.02, -4.01], ["Al", 16.09, -14.09, -2.0], ["Al", 18.08, -12.05, -1.99], ["Al", 20.11, -10.02, -2.01], ["Al", 12.0, -6.04, -9.97], ["Al", 14.07, -4.07, -10.01], ["Al", 16.03, -1.99, -10.03], ["Al", 10.05, -10.03, -8.07], ["Al", 12.07, -8.03, -8.03], ["Al", 14.11, -6.02, -8.02], ["Al", 16.07, -4.05, -8.03], ["Al", 10.05, -12.01, -6.03], ["Al", 12.09, -10.02, -6.03], ["Al", 14.1, -8.01, -6.01], ["Al", 16.1, -6.03, -5.97], ["Al", 18.07, -4.03, -6.0], ["Al", 10.06, -14.03, -4.0], ["Al", 12.08, -12.02, -4.01], ["Al", 14.08, -10.02, -4.01], ["Al", 16.1, -8.03, -3.99], ["Al", 18.12, -6.04, -3.99], ["Al", 10.03, -16.06, -1.99], ["Al", 12.08, -14.02, -2.01], ["Al", 14.1, -12.03, -2.02], ["Al", 16.09, -10.03, -1.99], ["Al", 18.11, -8.02, -1.99], ["Al", 16.1, -12.05, 0.02], ["Al", 18.1, -10.02, 0.0], ["Al", 20.14, -8.02, 0.01], ["Al", 6.01, -8.05, -10.03], ["Al", 8.01, -6.01, -10.04], ["Al", 10.03, -4.04, -10.02], ["Al", 6.03, -10.04, -8.07], ["Al", 8.04, -8.07, -8.05], ["Al", 10.0, -6.05, -8.0], ["Al", 12.08, -4.04, -7.99], ["Al", 14.1, -2.02, -8.0], ["Al", 16.09, 0.0, -8.02], ["Al", 6.06, -12.02, -6.04], ["Al", 8.04, -10.03, -5.99], ["Al", 10.05, -8.05, -6.02], ["Al", 12.07, -6.04, -6.02], ["Al", 14.11, -4.02, -6.0], ["Al", 16.1, -1.99, -5.97], ["Al", 8.04, -12.03, -4.01], ["Al", 10.07, -10.03, -4.0], ["Al", 12.08, -8.03, -4.01], ["Al", 14.09, -6.03, -3.98], ["Al", 16.11, -4.05, -3.98], ["Al", 8.04, -14.04, -2.01], ["Al", 10.07, -12.02, -2.0], ["Al", 12.08, -10.02, -2.0], ["Al", 14.1, -8.03, -2.0], ["Al", 16.1, -6.04, -1.97], ["Al", 18.1, -4.02, -2.0], ["Al", 8.04, -16.05, -0.03], ["Al", 10.07, -14.04, 0.0], ["Al", 12.09, -12.03, 0.01], ["Al", 14.1, -10.04, 0.01], ["Al", 16.11, -8.03, 0.03], ["Al", 18.12, -6.03, 0.04], ["Al", 14.09, -12.05, 2.03], ["Al", 16.11, -10.05, 2.03], ["Al", 18.14, -8.05, 2.03], ["Al", 3.98, -8.03, -8.04], ["Al", 6.04, -6.04, -8.02], ["Al", 8.03, -4.01, -7.99], ["Al", 6.03, -8.03, -6.02], ["Al", 8.04, -6.01, -5.99], ["Al", 10.06, -4.02, -6.0], ["Al", 12.09, -2.0, -5.98], ["Al", 14.12, -0.01, -5.96], ["Al", 6.04, -10.03, -4.01], ["Al", 8.06, -8.02, -3.99], ["Al", 10.08, -6.02, -4.01], ["Al", 12.09, -4.01, -4.0], ["Al", 14.12, -1.98, -4.0], ["Al", 6.05, -12.03, -2.01], ["Al", 8.05, -10.04, -2.0], ["Al", 10.07, -8.03, -2.0], ["Al", 12.09, -6.02, -1.99], ["Al", 14.11, -4.01, -2.0], ["Al", 16.1, -2.0, -1.99], ["Al", 8.05, -12.03, 0.0], ["Al", 10.07, -10.03, 0.01], ["Al", 12.08, -8.02, 0.0], ["Al", 14.09, -6.02, 0.02], ["Al", 16.11, -4.02, 0.03], ["Al", 8.06, -14.07, 2.01], ["Al", 10.06, -12.05, 2.03], ["Al", 12.07, -10.04, 2.0], ["Al", 14.1, -8.04, 2.0], ["Al", 16.13, -6.03, 2.04], ["Al", 18.12, -4.04, 2.05], ["Al", 14.07, -10.03, 4.03], ["Al", 16.13, -8.05, 4.03], ["Al", 18.14, -6.04, 4.06], ["Al", 4.01, -6.03, -5.99], ["Al", 6.01, -4.01, -5.96], ["Al", 8.03, -2.01, -5.99], ["Al", 4.0, -8.02, -4.02], ["Al", 6.06, -6.01, -3.98], ["Al", 8.06, -4.01, -3.98], ["Al", 10.06, -2.0, -3.99], ["Al", 12.04, 0.0, -4.01], ["Al", 14.15, 1.99, -3.99], ["Al", 6.03, -8.03, -2.01], ["Al", 8.06, -6.02, -1.98], ["Al", 10.11, -4.03, -2.0], ["Al", 12.12, -1.99, -2.02], ["Al", 14.13, 0.02, -2.0], ["Al", 6.04, -10.03, 0.0], ["Al", 8.05, -8.03, 0.01], ["Al", 10.07, -6.03, 0.01], ["Al", 12.12, -4.02, -0.01], ["Al", 14.11, -1.99, 0.03], ["Al", 16.13, 0.0, 0.08], ["Al", 6.06, -12.04, 2.01], ["Al", 8.06, -10.04, 2.02], ["Al", 10.06, -8.03, 2.01], ["Al", 12.09, -6.04, 2.0], ["Al", 14.11, -4.04, 2.02], ["Al", 16.12, -2.03, 2.05], ["Al", 8.06, -12.04, 4.03], ["Al", 10.06, -10.04, 4.05], ["Al", 12.06, -8.04, 3.99], ["Al", 14.08, -6.05, 4.02], ["Al", 16.11, -4.03, 4.04], ["Al", 14.06, -8.02, 6.02], ["Al", 16.09, -6.04, 6.02], ["Al", 18.13, -4.01, 6.05], ["Al", 2.04, -4.03, -5.95], ["Al", 4.0, -4.0, -3.93], ["Al", 6.02, -2.0, -3.92], ["Al", 8.03, 0.01, -3.95], ["Al", 4.01, -6.07, -2.02], ["Al", 6.02, -4.0, -1.98], ["Al", 8.12, -2.03, -1.97], ["Al", 10.07, 0.04, -2.01], ["Al", 12.1, 1.98, -2.07], ["Al", 14.05, 4.0, -1.99], ["Al", 4.02, -8.05, 0.0], ["Al", 6.04, -6.02, 0.01], ["Al", 8.07, -4.01, 0.01], ["Al", 10.14, -2.0, 0.0], ["Al", 12.1, 0.03, 0.0], ["Al", 14.1, 2.01, 0.01], ["Al", 6.06, -8.05, 2.02], ["Al", 8.05, -6.02, 2.01], ["Al", 10.09, -4.04, 2.02], ["Al", 12.1, -2.04, 2.0], ["Al", 14.09, 0.03, 2.02], ["Al", 6.08, -10.04, 4.03], ["Al", 8.07, -8.02, 4.02], ["Al", 10.08, -6.04, 4.03], ["Al", 12.09, -4.03, 4.02], ["Al", 14.1, -2.0, 4.01], ["Al", 16.12, 0.02, 4.01], ["Al", 6.09, -11.99, 6.09], ["Al", 8.08, -10.03, 6.08], ["Al", 10.07, -8.04, 6.07], ["Al", 12.07, -6.04, 6.04], ["Al", 14.08, -4.02, 6.03], ["Al", 16.1, -1.99, 6.0], ["Al", 14.08, -6.04, 8.01], ["Al", 16.08, -4.01, 8.01], ["Al", 2.06, -4.01, -2.0], ["Al", 6.04, 0.03, -1.93], ["Al", 4.05, -4.06, 0.0], ["Al", 6.08, -1.97, 0.01], ["Al", 8.09, 0.01, 0.0], ["Al", 10.07, 2.0, 0.0], ["Al", 12.03, 3.97, -0.01], ["Al", 4.06, -6.07, 2.03], ["Al", 6.06, -3.98, 1.98], ["Al", 8.12, -1.99, 2.0], ["Al", 10.1, 0.04, 2.01], ["Al", 4.05, -8.05, 4.04], ["Al", 6.05, -6.0, 4.01], ["Al", 8.07, -4.0, 4.01], ["Al", 10.11, -2.0, 4.0], ["Al", 12.09, 0.03, 3.98], ["Al", 6.06, -8.02, 6.04], ["Al", 8.07, -6.0, 6.03], ["Al", 10.08, -4.02, 6.04], ["Al", 12.09, -1.99, 6.02], ["Al", 6.03, -10.04, 8.07], ["Al", 8.01, -8.0, 8.06], ["Al", 10.09, -6.04, 8.04], ["Al", 1.97, -2.01, 0.01], ["Al", 6.02, 1.96, -0.01], ["Al", 2.08, -4.0, 2.0], ["Al", 6.01, -0.01, 1.96], ["Al", 4.05, -3.98, 3.97], ["Al", 4.03, -6.02, 6.02], ["Al", 4.01, -8.03, 8.01], ["Al", 22.07, -12.07, -1.99], ["Ta", 16.12, -0.02, -3.96], ["Ta", 12.1, -8.02, 8.04], ["Ta", 4.04, -1.98, -1.89], ["Ta", 12.08, 2.0, 1.97], ["Ta", 3.96, 0.04, 0.02], ["Ta", 4.04, -2.0, 1.92]]}, "run_times": ["relaxations with the learned potential PET-MAD, and not DFT, 4 runs (208 atoms): 31 to 49 s each on 4 vCPUs (AMD EPYC).", "PBEsol relaxation, in VASP, 4 runs (208 atoms): 243 to 686 s each on 32 vCPUs (AMD EPYC, Intel Xeon).", "r²SCAN single point with optical matrix elements, in VASP, 6 runs (208 atoms): 614 to 1,996 s each on 32 vCPUs (AMD EPYC, Intel Xeon).", "PBEsol single point with optical matrix elements, in VASP, 6 runs (208 atoms): 307 to 573 s each on 32 vCPUs (AMD EPYC, Intel Xeon).", "LDA single point with optical matrix elements, in VASP, 6 runs (208 atoms): 200 to 846 s each on 32 vCPUs (AMD EPYC)."]}